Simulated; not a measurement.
{"formula": "Ba3NpPu2O9", "space_group": "P-3m1", "property": "magnetic ordering temperature, exchange couplings and magnons", "method": {"name": "r²SCAN+U (U = 1 eV on Np and 1 eV on Pu) fit to collinear orders' energies, with a classical Monte Carlo", "program": "The DFT code and UppASD 6.0.2", "known_error": "Our tests had too few crystals with such spins to give its error."}, "notes": ["Because of the f moments of Np and Pu, none of the figures below is given as a value.", "The couplings are from the energies of collinear orders, with the relaxed crystal held. 19 runs were made, in cells of up to 30 atoms. The k-meshes have 18 to 36 points.", "The Curie–Weiss temperature is much rougher than an ordering temperature, and can have the wrong sign where couplings compete.", "With a U the couplings and magnons may still be too strong. Classical spins order too low, which can hide that in the temperature.", "The remaining notes are on the crystal's structure and ground state.", "The ground state's moments on neptunium and plutonium are the spins alone, without the orbital moments that spin–orbit coupling brings. The real moments on neptunium and plutonium, and their order, may be quite different, or they may vanish.", "r²SCAN+U can choose the wrong magnetic order, or give one to a crystal that really has none."], "structure": {"cell": {"a": 6.245, "c": 7.7}, "sites": [["Ba", "1a", 0, 0, 0], ["Ba", "2d", "1/3", "2/3", 0.334], ["Np", "1b", 0, 0, 0.5], ["Pu", "2d", "1/3", "2/3", 0.8335], ["O", "3e", 0.5, 0, 0], ["O", "6i", 0.1677, 0.8323, 0.6658]], "relaxed_in": "r²SCAN+U (U = 1 eV on Np and 1 eV on Pu)", "starting_structure": "a calculated one from the Alexandria database"}, "values": {"neel_temperature_K": null}, "ground_state": {"method": "r²SCAN+U", "program": "dft", "energy_above_hull_meV_per_atom": 44, "magnetic_order": "antiferromagnetic"}, "notes_on_the_results": {"notes": ["They are fitted to E = −Σ J e·e over pairs of unit vectors, so a positive J favours parallel spins. There are 12 couplings, out to 8.9 Å, which take in those of longer bonds. Of the couplings, 2 are too small to tell from none, and taken as none. The fit misses the energies by 0.02 meV per spin, where those energies span 6.2 meV per spin. The spins are Np 3.0 and Pu 4.0 μB, by the orders' net moments. Spin–orbit coupling is left out, and the functional describes the f moments of Np and Pu badly, so what follows may be far from the truth.", "The chief couplings in meV, each with the first atom's number of such neighbours and how their spins lie: Pu–Pu −1.14 (3 at 4.42 Å, opposed), −0.17 (6 at 6.25 Å, parallel), +0.06 (3 at 6.28 Å, parallel), −0.02 (3 at 7.65 Å, opposed), −0.04 (3 at 8.85 Å, parallel); Np–Pu −0.94 (6 at 4.43 Å, opposed), −0.06 (6 at 6.27 Å, parallel), −0.01 (6 at 7.65 Å, opposed), +0.05 (6 at 8.85 Å, parallel); Np–Np −0.11 (6 at 6.25 Å, parallel).", "All of one atom's couplings add up to: Np +5.02, Pu +5.42 meV. In such a sum each counts as positive where it favours this order. In the model, parallel spins lie 6.2 meV per spin above this order, with the structure held.", "In the model this order is stable against every small turn, so no spiral, canting or other order lies lower.", "In a classical Monte Carlo (UppASD) it orders at 14 K, against 20 K in mean field. The Curie–Weiss temperature is −27 K for these classical spins.", "Magnons, by UppASD's linear spin-wave theory without anisotropy: their band is 3.5 meV wide, and long waves travel at 1.3 km/s in the fastest direction and 1.1 in the slowest.", "With the same couplings, quantum spins that all had one S would have mean-field and Curie–Weiss temperatures (S + 1)/S times as large as these classical ones. But the model's moments differ in size, and if the real spins do too, no such factor holds."]}, "run_times": {"this_property": ["r²SCAN+U single point, 16 runs (30 atoms, spin-polarised): from 40 s (18 k-points) to 2.3 min (24 k-points) on 16 vCPUs (Intel Xeon), summing to 18 min.", "r²SCAN+U single point, 3 runs (15 atoms, 36 k-points, spin-polarised): 23 to 74 s each on 4 vCPUs, summing to 2.5 min.", "UppASD, classical Heisenberg Monte Carlo temperature scan with the model's ground state and spin waves (6 spins and 90 couplings per cell, supercells of some thousands of spins): 14 s on 16 vCPUs (Intel Xeon).", "Together these used 4.9 vCPU-hours."]}}